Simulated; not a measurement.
{"formula": "La4O4Se3", "space_group": "Amm2", "property": "piezoelectric response", "method": {"name": "r²SCAN, from the Berry phases and stresses of strained cells, the Born charges and the vibrations at Γ, at 0 K", "program": "dft", "known_error": "In our tests of r²SCAN on three crystals like wurtzite, d₃₃ was 2 to 20% from the measured one, and a soft crystal's coefficients, or those whose electrons' and atoms' parts largely cancel, can be much further off."}, "notes": ["The coefficients are the independent ones of one domain, in Voigt's notation, with x along a and y in the plane of a and b. e is for a held strain, and d for a free crystal.", "The remaining notes are on the crystal's structure and ground state.", "The gap in r²SCAN is typically 20 to 30% too narrow, by our tests."], "caution": "Some of these results are doubtful; see the notes after them.", "structure": {"cell": {"a": 8.57, "b": 4.107, "c": 13.242}, "sites": [["La", "2a", 0, 0, 0], ["La", "2b", 0.5, 0, 0.0174], ["La", "4c", 0.2368, 0, 0.6844], ["O", "2a", 0, 0, 0.5864], ["O", "2b", 0.5, 0, 0.6148], ["O", "4c", 0.2439, 0, 0.0892], ["Se", "2a", 0, 0, 0.3105], ["Se", "4c", 0.3549, 0, 0.3568]], "relaxed_in": "r²SCAN", "starting_structure": "a measured one from the Crystallography Open Database"}, "values": {"largest_longitudinal_e_C_per_m2": 1.23, "largest_longitudinal_d_pC_per_N": null, "largest_shear_d_pC_per_N": null, "size_of_hydrostatic_d_pC_per_N": 1.1, "largest_longitudinal_g_mV_m_per_N": 177, "largest_thickness_coupling_k2_percent": 5.3, "largest_shear_thickness_coupling_k2_percent": 42.9, "largest_clamped_film_e31f_C_per_m2": 2.79, "largest_harvesting_figure_GPa": null, "e_C_per_m2": {"e15": 1.47, "e24": -0.01, "e31": 0.23, "e32": -0.04, "e33": 0.04}, "d_pC_per_N": null, "elastic_constants_GPa": {"C11": 146, "C12": 46.5, "C13": 47.0, "C22": 171, "C23": 60.5, "C33": 117, "C44": 46.7, "C55": 8.3, "C66": 47.2}}, "ground_state": {"method": "r²SCAN", "program": "dft", "energy_above_hull_meV_per_atom": 0, "magnetic_order": "none"}, "notes_on_the_results": {"notes": ["Strain coefficients, for a free crystal, as calculated but too unsure to count: d₁₅ = 178, d₂₄ = −0.2, d₃₁ = 1.8, d₃₂ = −0.7 and d₃₃ = 0.0 pC/N.", "The longitudinal e is largest in size along (x, y, z) = (0.81, 0.00, 0.58), at +1.23 C/m². Of that, +0.06 comes from the electrons with the atoms held, and +1.17 from the atoms' shifts, to which the vibration at 42 cm⁻¹ (70% Se and 26% La, by kinetic energy) gives +1.03.", "A plate's most nearly longitudinal thickness vibration has a coupling k² of up to 5.3%, with the plate's normal along (x, y, z) = (0.70, 0.00, 0.71). Along it, the static permittivity with the cell held is 26.2, and the stiffness against stretching is 97 GPa. A shear thickness vibration's k² is up to 42.9%, with the normal along a. Its motion is along (x, y, z) = (0.00, 0.00, 1.00), with an e of 1.47 C/m² in size and a stiffness at zero field of 8.3 GPa. The static permittivity along that normal is 39.4.", "In a film that its substrate holds in the plane, the transverse coefficient e₃₁,f, which is the charge on its faces for a stretch in the plane, is up to 2.79 C/m² in size, with the film's normal along (x, y, z) = (0.95, 0.16, 0.27). With that normal, e₃₁,f is −2.79 C/m² for a stretch along (x, y, z) = (−0.31, 0.32, 0.89), against −0.79 for one across that. Of the −2.79, −0.17 comes from the electrons with the atoms held, and −2.62 from the atoms' shifts, to which the vibration at 42 cm⁻¹ (70% Se and 26% La, by kinetic energy) gives −2.53. Its square over the permittivity is too unsure to count as a result, since a small error in the forces would change that by more than a quarter.", "The strain coefficients d are too unsure to count one by one, since together they would change by more than a quarter with C₁₁, C₂₂, … C₆₆ each 1 GPa stiffer and the vibrations stiffer by their likely error. Most of that change comes from the vibrations, the lowest of which is at 42 cm⁻¹. So stiffened, the largest longitudinal d would be 46.9 pC/N and the largest shear coefficient would be 120 pC/N. A plate's largest voltage coefficient g is less sensitive, and is 177 mV m/N in size, with the field along (x, y, z) = (0.65, 0.00, 0.76). The hydrostatic coefficient, which is the polarisation that an equal pressure on all sides gives, is less sensitive, and is 1.1 pC/N in size. For a field along the polar axis, in whichever sense gives the larger result, the least of the three principal strain coefficients is −0.7 pC/N. That is no further from zero than its error of 0.8 pC/N, so its sign isn't settled.", "Those oversensitive figures came out as follows: e₃₁,f²/ε 19.0 GPa, the largest longitudinal d 69.1 pC/N and the largest shear coefficient 177.9 pC/N."]}, "run_times": {"this_property": ["r²SCAN DFPT Γ-point phonons, permittivity and Born charges with their ground state (11 atoms, 80 k-points, 605-point k-mesh for the density and further k-points of its own for the field's response): 2.4 min on 16 vCPUs (AMD EPYC).", "r²SCAN single point with Berry-phase polarisation (11 atoms, 256 k-points): 65 s on 4 vCPUs (AMD EPYC).", "r²SCAN single point with Berry-phase polarisation, 6 runs (11 atoms, 256 k-points): 30 to 55 s each on 16 vCPUs, summing to 4.5 min.", "Together these used 1.9 vCPU-hours."]}}